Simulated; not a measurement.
{"formula": "Cu2HgSnS4", "space_group": "I-42m", "property": "dilute substitutional solute", "of": {"solute": "Mn"}, "method": {"name": "r²SCAN supercell, relaxed in a fixed cell and corrected for its strain", "program": "dft", "known_error": "In pure non-magnetic metals, plain r²SCAN missed 22 measured heats of solution by 0.13 eV on average and up to 0.5, 32 changes of volume by 0.6 Å³ and up to 3.8, with transition metals' the worst, and 18 bindings with a vacancy by 0.07 eV and up to 0.2, and all three heats at saturation were 0.3 to 0.7 eV too high; no compound was checked."}, "notes": ["One atom of Mn took the place of one of Hg or Sn or Cu or S in a supercell of 48 atoms that repeats every 10.4 Å, and the atoms were relaxed in the fixed cell. Each of four unlike sites was calculated.", "The values leave out spin–orbit coupling.", "The remaining notes are on the crystal's structure and ground state.", "r²SCAN puts Cu's and Ag's filled d levels too high, so such a compound's gap is typically 0.6 to 1.1 eV too narrow, and can close."], "caution": "Some of these results are doubtful; see the notes after them.", "values": {"heat_of_solution_from_its_element_eV": null, "heat_of_solution_at_saturation_eV": null, "change_of_volume_Å3_per_solute_atom": null}, "structure": {"cell": {"a": 5.587, "c": 10.934}, "sites": [["Cu", "4d", 0, 0.5, 0.25], ["Hg", "2a", 0, 0, 0], ["Sn", "2b", 0, 0, 0.5], ["S", "8i", 0.2399, 0.2399, 0.3588]], "relaxed_in": "r²SCAN", "starting_structure": "a calculated one from the Materials Project"}, "ground_state": {"method": "r²SCAN", "program": "dft", "energy_above_hull_meV_per_atom": 6, "magnetic_order": "none"}, "notes_on_the_results": {"notes": ["With the Mn on Cu, a check fails. It seems to shift the Fermi level of so small a supercell, which can make its energy far too high. So the numbers below are only as calculated, and none counts as a value.", "Its heat of solution on Hg is −1.70 eV, counted from antiferromagnetic δ-Mn (space group Im-3m, lower in r²SCAN than its usual form), so dissolving it gives off heat. That is for the growth of the host that favours the solute most, with a chemical potential, counted from the element at 0 K, of 0.00 eV for Hg, in equilibrium with elemental Hg. The heat would be −1.13 eV on Sn, −0.81 eV on Cu and 1.66 eV on S, in the growth that favours each. At saturation the heat on Hg is 0.20 eV, with chemical potentials, counted from the elements at 0 K, of −1.90 eV for Mn and 0.00 eV for Hg, in equilibrium with elemental Hg, solid HgS from the Materials Project, solid SnS₂ from the Materials Project, solid Cu₃SnS₄ from Alexandria and solid Cu₂MnSn₃S₈ from the Materials Project. That heat depends on how stable solid Cu₃SnS₄ really is, for which only a predicted structure was used. The higher the heat at saturation, the less dissolves.", "With the Mn on Hg, relaxing moves the nearest atoms: 4 S by 0.13 Å inwards. The Mn stays on the site, and as nearest neighbours has 4 S at 2.44 Å. By the cell's stress and the host's bulk modulus, each atom of Mn would shrink the crystal by 7.8 Å³, or 37% of a mean atom's volume. The Mn has a moment of 4.20 μB. A real solute's may fluctuate or be screened, which this calculation can't show, and its size and heat depend on it. The cell has a net moment of 4.99 μB, along the solute's.", "On Sn the Mn would change the volume by −9.7 Å³, has a moment of 3.89 μB, and has 4 S at 2.36 Å. On S it would change the volume by −0.7 Å³, ends 0.98 Å off the site, has a moment of 3.91 μB, and has 2 S at 2.36 to 2.83 Å, 2 Cu at 2.58 to 2.73 Å, 1 Hg at 2.66 Å and 1 Sn at 2.82 Å.", "No site between the atoms was calculated. Each cell was relaxed again after the Mn had been pushed 0.3 Å off its place, so that no symmetry could hold it. That gained no more than 0.02 eV. A lower form may still have been missed. Zero-point motion and the entropy of vibrations are left out.", "Only the neutral solute was calculated. The host's bands only touch or overlap slightly, so the real crystal may have a gap, and a charged solute may then cost less."]}, "run_times": {"this_property": ["Choice of a supercell: 4 s on 16 vCPUs (AMD EPYC).", "r²SCAN single point (8 atoms, 1,050 k-points): 28 s on 16 vCPUs (AMD EPYC).", "r²SCAN single point, 10 runs: from 32 s (8 atoms, 1,050 k-points) to 9.5 min (48 atoms, 175 k-points, spin-polarised) on 16 vCPUs (AMD EPYC), summing to 42 min.", "r²SCAN relaxation in a fixed cell, 16 runs (48 atoms, 3×3×3 k-mesh): from 56 s (4 steps) to 6.5 min (27 steps) on 16 vCPUs (AMD EPYC), summing to 39 min.", "Together these used 22 vCPU-hours.", "Its runs, timed or not, include those on the perfect crystal, but not any shared ones behind its elements' energies and its competing phases."]}}